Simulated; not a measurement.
{"formula": "Ca4Cu3Zn2P5", "space_group": "P6_3/mmc", "property": "band gap under pressure", "method": {"name": "r²SCAN, from cells of slightly less and more volume with the shape and atoms relaxed, at 0 K", "program": "dft", "known_error": "In our tests of r²SCAN on nine mostly stiff crystals without moments, the gap's dE/d ln V was on average 1.0 eV from the measured one and its dE/dP 7 meV per GPa, though a soft crystal's error per GPa can be many times that."}, "caution": "Some of these results are doubtful; see the notes after them.", "structure": {"cell": {"a": 4.013, "c": 37.248}, "sites": [["Ca", "4e", 0, 0, 0.0914], ["Ca", "4e", 0, 0, 0.1971], ["Cu", "2c", "1/3", "2/3", 0.25], ["Cu", "4f", "1/3", "2/3", 0.6438], ["Zn", "4f", "1/3", "2/3", 0.0244], ["P", "2d", "1/3", "2/3", 0.75], ["P", "4f", "1/3", "2/3", 0.1442], ["P", "4f", "1/3", "2/3", 0.5432]], "relaxed_in": "r²SCAN", "starting_structure": "a measured one from the Crystallography Open Database"}, "values": {"gap_slope_with_pressure_meV_per_GPa": -2.7, "gap_slope_with_log_volume_eV": 0.21, "least_direct_gap_slope_with_log_volume_eV": -0.98, "hydrostatic_bulk_modulus_GPa": 76.4}, "ground_state": {"method": "r²SCAN", "program": "dft", "energy_above_hull_meV_per_atom": 0, "band_gap_eV": 0.1, "magnetic_order": "none"}, "notes_on_the_results": {"notes": ["With 1% less and more volume (steps of 0.01 in ln V), and the shape and atoms relaxed, the pressure changes by +0.78 and −0.75 GPa, which is a bulk modulus of 76.4 GPa. Each 1% of volume changes a by 0.26% and c by 0.49%.", "The r²SCAN gap changes by −2 meV when squeezed and by +2 meV when stretched, so dE/d ln V is 0.21 eV and dE/dP is −2.7 meV per GPa.", "The least direct gap changes by +12 meV when squeezed and by −8 meV when stretched, so its dE/d ln V is −0.98 eV and its dE/dP is 12.9 meV per GPa.", "A slope of under 1 eV in the volume is within the method's error, so even its sign is unsure.", "The remaining notes are on the crystal's structure and ground state.", "In r²SCAN, a gap as narrow as this crystal's is often half the real one, or less."]}, "run_times": {"this_property": ["r²SCAN relaxation in a fixed cell, 5 runs (28 atoms, 81 k-points): from 14 s (1 step) to 20 s (4 steps) on 16 vCPUs (AMD EPYC), summing to 83 s.", "r²SCAN single point with band energies, 2 runs (28 atoms, 64 k-points, bands at 53 k-points): 23 to 30 s each on 16 vCPUs (AMD EPYC).", "Together these used 36 vCPU-minutes."]}}